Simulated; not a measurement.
{"what": "The least recoil energy that knocks MoN off a surface, as in sputtering and in the ion step of plasma atomic layer etching", "surface": "bare Mo(100), then modified (added N: 2 in the cell, or 2.5 per nm²)", "kick": "It's given to the group MoN, led by its Mo, with ligands that it shared with its neighbours, along the outward normal. All its atoms get the same velocity, whereas a real collision usually hits one. Of a recoil of the Mo alone, only 87% would be the motion of the group as a whole, so its threshold could be quite different.", "series": "Other records change the material, its ending, the modifier, its coverage, the kicked atoms or the angle.", "method": "Born–Oppenheimer molecular dynamics in plane-wave PAW DFT, with r²SCAN in VASP, a cutoff of 400 eV and no dipole correction. It has a shifted 2×2 mesh, Gaussian smearing of 0.2 eV, whose free energy it follows, and the PAW files Mo and N.", "search": "The kicked atoms are given one common velocity, and the rest start still, at 0 K. Velocity Verlet moves them on VASP's forces, with no thermostat and a time step that keeps each move under about 0.1 Å. As bonds stretch, the electrons are solved again from spin-polarised starts, and a lower state is taken. A trial near the threshold then goes back to about where that state became the lower. The energy that it still gains is added to the outward motion of the kicked atoms and their ligands. A trial ends once the leading atom has turned back, or has come clear, with whatever it carries, by 2.5 Å more than the covalent radii's sum and at least 4 Å, or by 0.8 Å less once it's over the whole slab and pulled by under 0.2 eV/Å. One that does neither in 1.6 ps or 700 steps, or that nears the slab's next image, counts as not leaving. One that is clear counts as leaving if it has energy to spare. That is its kinetic energy along the normal, less the binding that remains and the numerical drift of the total energy, of which a hot molecule, or one with atoms that weren't kicked, is charged only its rise's share. The binding comes from the slab and the fragment calculated apart, each neutral and as it stands. Kicks are tried until one that takes it off and one that doesn't lie within 6%. That assumes that a stronger kick never does less, which can fail where the atom runs into others or can take them with it. Where that seemed likely, a weaker kick was tried too.", "limits": "This is one site and one direction, and counts only the first flight. What leaves is taken to be neutral, and the electrons stay in their lowest state that was found. Their total spin is free to change, which a real flight may be too quick for, and would then cost more. There are no vibrations, which would spread the threshold, and no spin–orbit coupling, which would lower it for a heavy open-shell atom. It isn't the ion energy at which sputtering begins, since an ion passes on only part of its energy, and that has to be turned outwards.", "check_against_measurements": "Three thresholds in r²SCAN were checked against electron-beam damage. A threshold's largest part is the energy to free an atom, which was checked by 24 elements' cohesive energies, without zero-point or spin–orbit terms. In r²SCAN those are a mean of 0.36 eV (6%) off, and the differences between elements 0.51 eV (25%), of which 94% have the right sign. The three thresholds meet the marks that were set beforehand, but those differences miss theirs, of 20%, so a comparison between elemental solids is rough. Mo's own cohesive energy is 5.70 eV, 16.5% under the measured one (Kittel, 2005). Its bonds to other elements weren't checked.", "slab": "Mo₅₆N₂, over 79 Å². The slab was cut from the bulk crystal, with 7 atomic layers. The lowest 2 are held at the bulk's places. The modified layer is the lowest, in r²SCAN+rVV10 in our DFT code, of those that learned potentials proposed after 7,708 trial structures. A plasma leaves a layer that is less ordered, and often thicker. Its lattice is r²SCAN+rVV10's, from our DFT code. Its free atoms were relaxed in r²SCAN in VASP, to a largest force of 0.03 eV/Å.", "threshold_in_r²SCAN": {"eV": 7.74, "between_eV": [7.724, 8.046], "found": "where the spare energy vanishes, by interpolation", "the_Mo_leaves_just_above_it_as": "Mo"}, "doubts": ["Some of these results are doubtful; see the notes after them."], "the_kicked_atoms": {"about": "In r²SCAN, before the kick. Bonds are judged by distance, up to 1.25 times the covalent radii's sum, but none is counted between a compound's cations, and only one for an H on a non-metal. Bader's charges scatter by about 0.1 e between like atoms.", "kicked_mass_Da": 110.0, "depth_of_the_Mo_under_the_highest_atom_Å": 0.47, "bonds_to_the_rest_Å": {"Mo–Mo": [2.67, 2.67, 2.77, 2.77, 3.02, 3.02, 3.02, 3.02, 3.14], "Mo–N": [2.27], "N–Mo": [2.12, 2.12, 2.13, 2.27]}, "bonds_within_the_group_Å": {"Mo–N": [2.27]}, "Bader_charges_e": {"the_kicked_Mo": 0.43, "the_whole_group": -0.89, "mean_of_the_atoms_that_hold_it": {"Mo": 0.2, "N": -1.32}}, "the_slab's_moment_μB": 9.71}, "frozen_removal_energy": {"about": "The energy to take the kicked atoms far away with every atom frozen, theirs and the slab's, as single points on the r²SCAN structure. The slab and the free atoms are each neutral, and each the lowest that a few starting spins led to. The other methods start from r²SCAN's electronic states, and only rVV10 has long-range dispersion. Nothing relaxes, so it's more than a desorption energy.", "eV": {"r²SCAN": 11.84, "r²SCAN+rVV10": 12.34, "PBEsol": 13.61, "RPBE": 10.94}, "the_methods": "agree that it costs energy", "spread_eV": 2.68, "spread_%_of_r²SCAN's": 22.6, "moments_in_r²SCAN_μB": {"free MoN": 3, "the slab that is left": 9.15}, "note": "The slab that is left has 0.1 μB in PBEsol and 0.0 μB in RPBE."}, "trials_in_r²SCAN": [{"kick_eV": 7.415, "outcome": "the Mo turned back", "after_fs": 324, "steps_calculated": 117, "highest_rise_of_the_group's_centre_Å": 3.04, "drift_of_the_total_energy_%_of_the_kick": -1.6}, {"kick_eV": 7.724, "outcome": "Mo comes clear, but would fall back", "kicked_atoms_that_the_Mo_left_behind": ["N"], "after_fs": 326, "steps_calculated": 118, "highest_rise_of_the_group's_centre_Å": 3.92, "kinetic_energy_along_the_normal_eV": 0.11, "binding_that_remains_eV": 0.11, "spare_eV": -0.01, "gained_by_changes_of_spin_state_eV": 0.45, "drift_of_the_total_energy_%_of_the_kick": 0.1}, {"kick_eV": 8.046, "outcome": "Mo leaves", "kicked_atoms_that_the_Mo_left_behind": ["N"], "after_fs": 236, "steps_calculated": 86, "highest_rise_of_the_group's_centre_Å": 4.12, "kinetic_energy_along_the_normal_eV": 0.5, "binding_that_remains_eV": 0.13, "spare_eV": 0.37, "gained_by_changes_of_spin_state_eV": 0.19, "drift_of_the_total_energy_%_of_the_kick": 0.0}, {"kick_eV": 8.667, "outcome": "Mo leaves", "kicked_atoms_that_the_Mo_left_behind": ["N"], "after_fs": 190, "steps_calculated": 70, "highest_rise_of_the_group's_centre_Å": 3.7, "kinetic_energy_along_the_normal_eV": 0.95, "binding_that_remains_eV": 0.15, "spare_eV": 0.82, "gained_by_changes_of_spin_state_eV": 0.66, "drift_of_the_total_energy_%_of_the_kick": -0.3}, {"kick_eV": 10.13, "outcome": "Mo leaves", "kicked_atoms_that_the_Mo_left_behind": ["N"], "after_fs": 147, "steps_calculated": 56, "highest_rise_of_the_group's_centre_Å": 4.27, "kinetic_energy_along_the_normal_eV": 2.42, "binding_that_remains_eV": 0.15, "spare_eV": 2.29, "gained_by_changes_of_spin_state_eV": 0.21, "drift_of_the_total_energy_%_of_the_kick": -0.2}, {"kick_eV": 16.88, "outcome": "Mo leaves", "kicked_atoms_that_the_Mo_left_behind": ["N"], "after_fs": 103, "steps_calculated": 63, "highest_rise_of_the_group's_centre_Å": 4.1, "kinetic_energy_along_the_normal_eV": 7.71, "binding_that_remains_eV": 0.13, "spare_eV": 7.61, "gained_by_changes_of_spin_state_eV": 0.03, "drift_of_the_total_energy_%_of_the_kick": -0.1}], "tests_of_the_method": {"The frozen removal energy in r²SCAN on a shifted 4×4 mesh": {"eV": 11.91, "difference_eV": 0.07, "difference_%": 0.6}}, "structure": {"about": "In Å, with atoms counted from 0.", "cell": [[8.893, 0.0, 0.0], [0.0, 8.893, 0.0], [0.0, 0.0, 23.9]], "symbols": ["Mo", "Mo", "Mo", "Mo", "Mo", "Mo", "Mo", "Mo", "Mo", "Mo", "Mo", "Mo", "Mo", "Mo", "Mo", "Mo", "Mo", "Mo", "Mo", "Mo", "Mo", "Mo", "Mo", "Mo", "Mo", "Mo", "Mo", "Mo", "Mo", "Mo", "Mo", "Mo", "Mo", "Mo", "Mo", "Mo", "Mo", "Mo", "Mo", "Mo", "Mo", "Mo", "Mo", "Mo", "Mo", "Mo", "Mo", "Mo", "Mo", "Mo", "Mo", "Mo", "Mo", "Mo", "Mo", "Mo", "N", "N"], "positions": [[0.0, 2.223, 2.0], [2.223, 4.446, 2.0], [0.0, 6.67, 2.0], [2.223, 0.0, 2.0], [4.446, 2.223, 2.0], [6.67, 4.446, 2.0], [4.446, 6.67, 2.0], [6.67, 0.0, 2.0], [0.0, 0.0, 3.572], [2.223, 2.223, 3.572], [0.0, 4.446, 3.572], [2.223, 6.67, 3.572], [4.446, 0.0, 3.572], [6.67, 2.223, 3.572], [4.446, 4.446, 3.572], [6.67, 6.67, 3.572], [0.0, 6.67, 5.105], [2.223, -0.008, 5.112], [0.0, 2.223, 5.112], [2.223, 4.454, 5.112], [4.446, 6.67, 5.105], [6.669, -0.008, 5.112], [4.446, 2.223, 5.112], [6.669, 4.454, 5.112], [0.0, 4.448, 6.738], [2.223, 6.67, 6.716], [0.0, -0.002, 6.739], [2.223, 2.223, 6.683], [4.446, 4.448, 6.738], [6.669, 6.67, 6.716], [4.446, -0.002, 6.738], [6.669, 2.223, 6.683], [0.0, 2.223, 8.246], [2.223, 4.489, 8.258], [0.0, 6.67, 8.249], [2.223, -0.043, 8.258], [4.446, 2.223, 8.246], [6.669, 4.489, 8.258], [4.446, 6.67, 8.249], [6.669, -0.043, 8.258], [0.0, -0.002, 9.921], [2.223, 2.223, 9.73], [0.0, 4.449, 9.921], [2.223, 6.67, 9.917], [4.447, -0.002, 9.921], [6.669, 2.223, 9.73], [4.447, 4.449, 9.921], [6.67, 6.67, 9.917], [0.008, 6.67, 11.251], [2.221, 0.178, 11.312], [-0.001, 2.223, 11.39], [2.221, 4.269, 11.312], [4.454, 6.67, 11.251], [6.667, 0.178, 11.312], [4.446, 2.223, 11.389], [6.667, 4.269, 11.312], [2.223, 2.223, 11.862], [6.669, 2.223, 11.862]], "held_atoms": [0, 1, 2, 3, 4, 5, 6, 7, 8, 9, 10, 11, 12, 13, 14, 15], "kicked_atoms": [50, 57], "direction_of_the_kick": [0, 0, 1], "moves_of_over_0.2_Å_by_the_end_of_the_trial_at_8.046_eV": {"Mo 50": [-0.9, 0.0, 4.38], "N 56": [0.29, 0.0, 0.04]}}, "notes_on_the_results": {"doubts": ["r²SCAN gives this metal's slab magnetic moments, which the real one probably lacks."]}, "run_times": ["r²SCAN relaxation in VASP (58 atoms): 2,250 s on 32 vCPUs (Intel Xeon).", "single point in VASP (r²SCAN), 9 runs (56 to 58 atoms): 1,060 to 4,998 s each on 32 vCPUs (AMD EPYC, Intel Xeon).", "single points of a free atom or molecule in VASP, in several spin states (r²SCAN), 2 runs (1 to 2 atoms): 260 to 485 s each on 16 vCPUs (AMD EPYC).", "a leg of a r²SCAN trajectory in VASP, 22 runs (58 atoms): 1,557 to 10,776 s each on 32 vCPUs (AMD EPYC, Intel Xeon).", "single points in VASP (r²SCAN, r²SCAN+rVV10, PBEsol, RPBE), 2 runs (56 to 58 atoms): 1,987 to 2,230 s each on 32 vCPUs (AMD EPYC, Intel Xeon).", "single points of a free atom or molecule in VASP, in several spin states (r²SCAN, r²SCAN+rVV10, PBEsol, RPBE) (2 atoms): 419 s on 16 vCPUs (AMD EPYC).", "r²SCAN single point in VASP, with Bader's charges by critic2 (58 atoms): 993 s on 32 vCPUs (AMD EPYC)."]}